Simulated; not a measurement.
{"material": "amorphous Hf₅₉Ti₂₉Y₁₂ oxide", "nominal_atomic_percent": {"Hf": 20.07, "O": 65.99, "Ti": 9.86, "Y": 4.08}, "how_its_cells_were_made": "The learned potential PET-MAD-S 1.6 cooled 6 melts of about 100 atoms (starting temperature 4000 to 4500 K) at 91 to 260 K/ps, with its pressure corrected to DFT's, to 45% of their starting temperature, and then to 300 K in a few ps. VASP, in r²SCAN+rVV10 without spin, then relaxed each glass's atoms and volume at 0 K. Springs kept the hot anions from pairing. So fast a quench leaves more disorder than a real glass has, and the composition may really crystallise or unmix.", "cell": "Number 1 of 6. One cell's values scatter about the glass's.", "atoms_in_the_cell": {"Hf": 20, "O": 66, "Ti": 10, "Y": 4}, "structure": {"method": "A learned potential's quench, last relaxed in r²SCAN+rVV10 by our DFT code.", "cubic_cell_side_angstrom": 10.595, "positions_angstrom": {"Hf": [[8.44, 6.68, 3.92], [0.59, 4.19, 3.56], [3.56, 2.02, 3.65], [7.75, 7.14, 7.07], [1.63, 9.66, 0.49], [10.23, 7.64, 9.36], [3.67, 4.41, 6.61], [3.36, 7.59, 5.69], [8.66, 2.02, 7.41], [7.01, 9.85, 8.53], [5.17, 3.84, 1.46], [7.38, 2.05, 10.59], [9.93, 4.24, 9.14], [2.91, 3.29, 9.62], [0.56, 0.83, 3.31], [8.77, 9.69, 5.06], [8.24, 2.52, 3.72], [5.96, 7.07, 0.53], [1.1, 2.44, 6.25], [8.36, 4.87, 1.32]], "O": [[6.52, 6.13, 8.34], [2.39, 3.17, 7.64], [8.77, 0.74, 0.95], [9.55, 5.86, 10.48], [2.47, 9.35, 6.17], [1.99, 1.21, 4.74], [7.79, 2.84, 5.65], [8.99, 3.35, 0.12], [7.05, 9.1, 6.58], [5.7, 3.87, 6.9], [0.8, 5.88, 2.48], [2.6, 6.22, 7.03], [9.32, 0.27, 6.62], [4.28, 8.12, 7.47], [1.15, 4.1, 10.02], [6.9, 8.62, 10.32], [5.0, 3.67, 3.52], [10.17, 3.6, 7.07], [6.29, 0.52, 0.88], [3.45, 4.4, 0.67], [7.12, 2.94, 1.84], [1.54, 9.64, 2.66], [3.08, 1.31, 9.69], [10.56, 9.79, 9.74], [5.23, 5.88, 2.29], [7.73, 3.45, 8.65], [4.11, 6.97, 10.25], [4.23, 0.09, 3.47], [0.61, 7.95, 0.75], [0.19, 9.92, 4.82], [10.31, 2.45, 4.59], [10.21, 2.1, 8.91], [1.37, 0.72, 7.37], [5.53, 8.5, 1.9], [2.53, 9.04, 9.29], [3.59, 10.01, 0.98], [6.87, 6.47, 5.21], [9.13, 7.72, 5.63], [4.27, 5.75, 5.14], [5.22, 10.47, 9.19], [0.38, 8.23, 7.47], [1.54, 7.35, 4.67], [4.59, 8.44, 4.36], [1.79, 2.7, 2.81], [6.55, 5.03, 0.2], [4.91, 0.26, 6.12], [9.01, 0.6, 3.49], [6.44, 1.25, 4.33], [6.73, 1.25, 7.36], [2.81, 7.57, 2.17], [9.55, 3.64, 2.53], [9.67, 8.25, 3.15], [8.21, 0.72, 9.17], [7.5, 4.85, 3.38], [9.86, 5.44, 4.58], [8.49, 8.36, 8.51], [0.76, 0.84, 1.06], [7.81, 6.9, 1.85], [1.76, 4.22, 5.32], [1.44, 6.61, 9.22], [4.07, 2.61, 5.58], [9.43, 6.03, 7.91], [7.17, 9.25, 3.9], [4.15, 4.67, 8.65], [5.47, 2.76, 10.12], [4.21, 2.03, 1.67]], "Ti": [[0.77, 9.78, 6.58], [3.93, 8.92, 2.56], [5.94, 2.1, 5.98], [0.88, 7.82, 3.0], [4.59, 0.76, 0.23], [3.15, 7.38, 8.74], [5.68, 5.38, 3.96], [5.57, 10.08, 4.67], [6.08, 4.43, 8.67], [10.05, 0.86, 10.27]], "Y": [[0.39, 6.14, 6.33], [3.48, 10.5, 7.83], [7.66, 9.52, 1.73], [1.98, 6.0, 0.67]]}}, "density": {"method": "The volume that VASP's r²SCAN+rVV10 gave after the learned potential's quench.", "known_error": "It was 4% from the measured density (root mean square) in 45 oxide glasses and dense films.", "g_per_cm3": 7.62}, "thermal_conductivity": {"method": "Calculated by the harmonic theory of Allen and Feldman, in r²SCAN+rVV10 without spin, by our plane-wave PAW DFT code. That relaxed the cell's atoms again at its volume, to 0.003 eV/Å, and found its force constants by perturbation theory, at 500 eV and Γ. They were interpolated to 4×4×4 wavevectors, with the long-ranged forces of the Born charges. A mode's diffusivity sums its couplings to the others by the heat flux, and we gave that sum's delta function a Gaussian's standard deviation of 1.2 meV, which is four spacings of the lower half of the modes. The modes have Bose–Einstein statistics, and the structure is frozen at every temperature. Anharmonicity, the long free paths of sound waves, any electrons' heat and a film's interfaces are left out.", "known_error": "It usually reads low, and it failed its check on films. For about 55 bulk oxide glasses at room temperature, it gave a median 0.8 of the measured value, and 0.65 to 1.1 for eight in ten. About a quarter of those were measured as diffusivities, which we multiplied by our own heat capacities. For 19 oxide and nitride films the median was 0.8 too, but that range was 0.5 to 1.6, and it predicted the changes between one laboratory's films no better than assuming none. In–Zn and In–Ga–Zn oxides read 0.45 to 0.75, and no oxide of Hf or Zr could be checked. Other temperatures are nearly unchecked, and the cold values can be much lower still, as Si₃N₄'s was at 100 K.", "at_300_k_w_per_m_k": 0.908, "along_x_y_and_z_at_300_k_w_per_m_k": [0.872, 0.902, 0.951], "by_temperature_w_per_m_k": {"100 K": 0.421, "150 K": 0.599, "200 K": 0.736, "250 K": 0.836, "300 K": 0.908, "400 K": 0.999, "500 K": 1.05, "600 K": 1.08}}, "dielectric_response": {"method": "Perturbation theory in r²SCAN+rVV10 by our DFT code, on a shifted 2×2×2 mesh, with the ions' part from the harmonic modes at Γ. One soft mode can dominate that part in a cell.", "known_error": "These weren't themselves checked against measurements. In 356 oxide cells both constants were a median 2% above those of a method in VASP, whose static constant erred by about 25% against measured oxides. That one was 1.6 to 1.8 times too high for five of nine films with much La or Zr, and only 0.4 to 0.6 of the four highest measured constants, those of Nb₂O₅, SrTa₂O₆, LaLuO₃ and a bismuth borate.", "electronic_dielectric_constant": 4.73, "static_dielectric_constant": 21.2, "mean_born_charges_e": {"Hf": 5.11, "O": -2.52, "Ti": 4.79, "Y": 4.08}}, "notes_on_the_results": {"remarks": ["1 of the 6 melts showed Bragg peaks at first, and ended amorphous only when cooled again, faster."]}, "run_times": ["r²SCAN+rVV10 relaxation, perturbation theory with a field and Allen–Feldman sums in our DFT code (100 atoms): 760 s on 16 vCPUs (Intel Xeon)."]}